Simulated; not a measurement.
{"formula": "Bi2MoO6", "space_group": "Pbca", "property": "electric field gradients and quadrupole couplings", "method": {"name": "r²SCAN", "program": "dft", "known_error": "In our tests on 74 crystals, 83 quadrupole couplings of various elements lay typically 10% from the measured ones, and within 25% four times in five, though small ones can be far off."}, "notes": ["The gradients are for atoms at rest. Vzz is the tensor's principal value of largest size. A coupling is the size of eQVzz/h, for the isotope's tabulated quadrupole moment Q (Stone, IAEA, INDC(NDS)-0833, 2021, and for Bi arXiv:2503.19488). A site's number counts its element's sites in the structure's order. The gradients are calculated with harder PAW data than usual, which can change the gradients at elements other than Bi by about a tenth.", "Spin–orbit coupling is left out, which can move the gradients at and beside Bi. In our tests it moved some heavy elements' by next to nothing, and Bi's in Bi₂Se₃ by over half."], "caution": "The crystal's structure or ground state is in some doubt; see the notes after the results.", "values": {"sites": {"Bi": {"Vzz_1e21_V_per_m2": -35.9, "asymmetry": 0.39, "Vzz_axis": "at 22° to its shortest bond (to O)", "isotope": "209Bi", "quadrupole_coupling_size_MHz": 367, "highest_NQR_line_MHz": 60.4}, "Mo": {"Vzz_1e21_V_per_m2": -14.9, "asymmetry": 0.57, "isotope": "95Mo", "quadrupole_coupling_size_MHz": 7.92, "highest_NQR_line_MHz": 2.25}, "O1": {"Vzz_1e21_V_per_m2": -2.8, "asymmetry": 0.1, "isotope": "17O", "quadrupole_coupling_size_MHz": 1.73, "highest_NQR_line_MHz": 0.519}, "O2": {"Vzz_1e21_V_per_m2": -3.46, "asymmetry": 0.76, "isotope": "17O", "quadrupole_coupling_size_MHz": 2.14, "highest_NQR_line_MHz": 0.59}, "O3": {"Vzz_1e21_V_per_m2": -2.92, "asymmetry": 0.63, "isotope": "17O", "quadrupole_coupling_size_MHz": 1.81, "highest_NQR_line_MHz": 0.509}}}, "structure": {"cell": {"a": 5.366, "b": 5.353, "c": 16.778}, "sites": [["Bi", "8c", 0.0207, 0.0619, 0.3272], ["Mo", "4a", 0, 0, 0], ["O", "8c", 0.0707, 0.5028, 0.3905], ["O", "8c", 0.2126, 0.7185, 0.0166], ["O", "8c", 0.2418, 0.705, 0.7503]], "relaxed_in": "r²SCAN", "starting_structure": "a calculated one from the Alexandria database"}, "ground_state": {"method": "r²SCAN", "program": "dft", "energy_above_hull_meV_per_atom": 56, "magnetic_order": "none"}, "notes_on_the_results": {"notes": ["By Löwdin's projections, Bi's p orbital along the axis of Vzz holds 0.61 electrons, and the two across it 0.51 each on average. These counts move charge from anions to cations, so they compare only between sites with like neighbours, and to about 0.03 electron. In our tests an imbalance of under 0.2 electron followed the gradient poorly.", "The remaining notes are on the crystal's structure and ground state.", "The crystal lies 56 meV per atom above another structure of this formula, a measured one (COD 9011351) in space group Pca2_1.", "The ground state's band edges weren't searched for again with spin–orbit coupling, so its gap with that may be too wide.", "In r²SCAN, a gap as narrow as this crystal's is often half the real one, or less."]}, "run_times": {"this_property": ["r²SCAN single point with electric field gradients (36 atoms, 100 k-points, 800 eV cutoff): 44 s on 16 vCPUs (AMD EPYC).", "r²SCAN single point (36 atoms, 100 k-points): 22 s on 16 vCPUs (AMD EPYC).", "Together these used 18 vCPU-minutes."]}}